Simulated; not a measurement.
{"formula": "Ba2Pd3Zn5", "space_group": "Ibam", "property": "orbital make-up of the electronic states", "method": {"name": "r²SCAN, with Löwdin's projections of the states", "program": "our DFT code", "known_error": "In our tests on 61 crystals, our DFT code and VASP agreed within 0.05 eV on a centre and 1 point on a share nine times in ten, but another choice of orbitals often changes a share by 10 to 60% of itself, and typically moves a centre by 0.1 eV, or by 0.3 for an early metal's d and 0.7 for a metal's p."}, "notes": ["Our DFT code projects the states on free atoms' orbitals, made orthogonal by Löwdin's method, and our own script averages over energy, so counts and shares are approximate.", "A shell's centre is the mean energy of the middle 80% of its filled states, over all its element's atoms, and its marks are the means around their 10% and 90% points. Its count includes its share of the bonds, so a formally empty shell has one too.", "In our tests against measurement (in arXiv:1505.05245 and arXiv:2007.11150), r²SCAN put the d states of Zn and Cd 1.6 to 3.2 eV too high.", "Energies are from the Fermi level, and states are counted down to −12 eV, or −17 for Ba 5p and Zn 3d. A shell may have gaps between its marks, so its centre is a mean and needn't be a level. Weight in a distant band can pull a mark far out, and the centre too.", "Densities of states are of both spins, and are converged to about 5%, except beside narrow peaks and in dips. Those at the Fermi level are averaged over about 0.1 eV, so beside a steep edge they take in its tail.", "The empty d shell of Ba is projected on for the shares, and not for the counts.", "The d shell of Ba is wide enough to take in part of the neighbours' states, so its weight at the Fermi level can be too high.", "These states are calculated without spin–orbit coupling, which would split Ba 5p."], "caution": "Some of these results are doubtful; see the notes after them.", "values": {"filled_shells": {"Ba 5p": {"electrons_per_atom": 6.0, "centre_eV": -13.57, "lower_mark_eV": -13.7, "upper_mark_eV": -13.1}, "Pd 4d": {"electrons_per_atom": 9.7, "centre_eV": -2.94, "lower_mark_eV": -4.2, "upper_mark_eV": -2.1}, "Zn 3d": {"electrons_per_atom": 10.0, "centre_eV": -7.37, "lower_mark_eV": -7.7, "upper_mark_eV": -7.1}}, "states_at_the_fermi_level_per_eV_per_atom": 0.38, "mean_states_per_eV_per_atom_in_ranges_from_the_fermi_level": {"−1.5 to 0 eV": 0.35, "−0.3 to 0 eV": 0.38, "0 to 0.3 eV": 0.42, "0 to 1.5 eV": 0.53}, "shares_at_the_fermi_level_percent": {"Ba 5d": 29, "Pd 4d": 10, "Zn 3d": 1, "the rest": 60}, "states_at_the_fermi_level_per_eV_per_atom_of_its_element": {"Ba 5d": 0.56, "Pd 4d": 0.13, "Zn 3d": 0.006}}, "structure": {"cell": {"a": 10.381, "b": 12.837, "c": 6.387}, "sites": [["Ba", "8j", 0.2376, 0.1239, 0], ["Pd", "4a", 0, 0, 0.25], ["Pd", "8j", 0.1327, 0.3814, 0], ["Zn", "4b", 0.5, 0, 0.25], ["Zn", "8g", 0, 0.2674, 0.25], ["Zn", "8j", 0.1133, 0.8718, 0]], "relaxed_in": "r²SCAN", "starting_structure": "a calculated one from the Alexandria database"}, "ground_state": {"method": "r²SCAN", "program": "our DFT code", "energy_above_hull_meV_per_atom": 45, "magnetic_order": "none"}, "notes_on_the_results": {"notes": ["Within 1.5 eV of the Fermi level the density of states, per eV and atom and averaged over about 0.1 eV, is highest (0.61) at +1.00 eV. Within 1.5 eV of the Fermi level it is lowest (0.28) at −0.85 eV.", "The rest of the states lies in shells that aren't named, such as most elements' outer s, or in no orbital, as between the atoms. At the Fermi level it is so large that the named shells are a poor description. Most metals' empty p shells aren't projected on, so their neighbours' counts and shares take in part of that weight."]}, "run_times": {"this_property": ["Our DFT code, r²SCAN single point with density of states, 2 runs (20 atoms, 7×7×7 k-mesh, 12×12×12 k-mesh for the density of states): 2.9 to 3.4 min each on 16 vCPUs (Intel Xeon).", "Of these, the runs added for the analysis of the shells (methods run: r²SCAN) used 46 vCPU-minutes.", "Of these, the runs added for the analysis of the Fermi level (methods run: r²SCAN) used 54 vCPU-minutes.", "A calculation may also rest on runs that weren't added for it."]}}